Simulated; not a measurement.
{"material": "amorphous Sn₀.₈Ta₀.₂O₂.₁ on GaN", "family": "amorphous insulators on GaN and silicon carbide", "design": {"channel": "GaN", "host": "Sn", "guest": "Ta", "share": 0.2, "nitrogen": 0}, "what": "one periodic stack of amorphous Sn₀.₈Ta₀.₂O₂.₁ and GaN(0001), with two interfaces", "formula": "Ga120Sn32Ta8H18N120O93", "method": "Quenched from the melt with the learned potential PET-MAD, and partly relaxed in r²SCAN with the channel's inner planes held. The barriers use this stack's line-up, HSE06 edges for the channel, and dielectric-dependent PBE0 edges for the vibrating glass. The channel is two mirrored halves, whose backs are capped with hydrogen and face each other across a gap.", "check_against_measurements": {"summary": "Barriers for holes were compared with 18 photoemission values from three groups, mostly of simple oxides on GaN. A change of insulator within one group's values was 0.63 eV off, against 1.03 eV for predicting no change, but among the metal oxides alone it was hardly better than predicting no change. Barriers for electrons failed the same check (1.6 eV off, no better than no change), and oxynitrides, the interface's own dipole and the other properties are unchecked.", "properties": {"barrier for holes": {"bar": "missed, with an error in a change of 0.63 eV, where 0.5 was allowed and predicting no change gives 1.03", "least_change_taken_as_resolved": "0.65 eV"}}, "failed": {"barrier for electrons": "an error in a change of 1.63 eV, against a bar of 0.50 and 1.60 for predicting no change"}}, "known_limit": "Against 12 measured cases on GaN and SiC, ten of this method's conduction edges were within about 0.8 eV, as often high as low. MgO's was about 3 eV too low, and that of an oxide of Al and Ti 1.5 eV too high. So a change in the barrier for electrons between insulators was no better than predicting none.", "caveats": ["By our own rule, a cell is partly crystallised if its cations' strongest Bragg peak is over half a perfect crystal's. Glassy ones have 0.15 to 0.4 of it, and some lie between.", "The hybrid's gaps of these glasses can miss those of real films by about 2 eV either way. Silica's is 9.9 eV against a measured 8.9 (Afanas'ev and Stesmans, 2000), and MgO's barriers on GaN are 2.3 eV for holes and 0.1 for electrons, against a measured 1.2 and 2.8 (Supardan and colleagues, 2019)."], "quench_ps": 13.8, "partly_crystallised": false, "strongest_bragg_peak_of_the_cations": 0.266, "barriers_ev": {"electrons": -0.258, "holes": 0.907}, "r2scan_gap_at_one_k_point_ev": 1.993, "largest_force_left_ev_angstrom": 0.447, "structure_from_learned_potential": {"lattice_angstrom": [[9.567, 5.524, 0.0], [-9.567, 5.524, 0.0], [0.0, 0.0, 48.729]], "sites_fractional": [["Ga", 0.996, 0.4961, 0.5748], ["Ga", 0.1647, 0.8322, 0.5747], ["Ga", 0.9981, 0.9951, 0.5773], ["Ga", 0.1683, 0.3353, 0.5744], ["Ga", 0.3347, 0.6655, 0.5746], ["Ga", 0.334, 0.1662, 0.5751], ["Ga", 0.4985, 0.4952, 0.5762], ["Ga", 0.6676, 0.8336, 0.5765], ["Ga", 0.4993, 0.9968, 0.5752], ["Ga", 0.6645, 0.3308, 0.5759], ["Ga", 0.834, 0.6649, 0.5767], ["Ga", 0.8339, 0.1625, 0.5752], ["N", 0.1651, 0.6642, 0.5629], ["N", 0.333, 0.9984, 0.562], ["N", 0.1641, 0.1639, 0.5635], ["N", 0.3355, 0.4993, 0.5616], ["N", 0.5019, 0.8325, 0.5619], ["N", 0.4996, 0.3314, 0.5618], ["N", 0.6662, 0.6648, 0.564], ["N", 0.8343, 0.9969, 0.5624], ["N", 0.6674, 0.1647, 0.5631], ["N", 0.8303, 0.4983, 0.5622], ["N", 0.9976, 0.8308, 0.5622], ["N", 0.9988, 0.3305, 0.5618], ["Ga", 0.1665, 0.6663, 0.5226], ["Ga", 0.3335, 0.9999, 0.5224], ["Ga", 0.1659, 0.1657, 0.523], ["Ga", 0.3341, 0.5, 0.5222], ["Ga", 0.5008, 0.8335, 0.5224], ["Ga", 0.5001, 0.3334, 0.5224], ["Ga", 0.6667, 0.6665, 0.5234], ["Ga", 0.8336, 0.9993, 0.5227], ["Ga", 0.6669, 0.1667, 0.5228], ["Ga", 0.8326, 0.5, 0.5226], ["Ga", 0.9992, 0.833, 0.5226], ["Ga", 0.9997, 0.3329, 0.5223], ["N", 0.0, 0.5, 0.5094], ["N", 0.1667, 0.8333, 0.5094], ["N", 0.0, 0.0, 0.5094], ["N", 0.1667, 0.3333, 0.5094], ["N", 0.3333, 0.6667, 0.5094], ["N", 0.3333, 0.1667, 0.5094], ["N", 0.5, 0.5, 0.5094], ["N", 0.6667, 0.8333, 0.5094], ["N", 0.5, 0.0, 0.5094], ["N", 0.6667, 0.3333, 0.5094], ["N", 0.8333, 0.6667, 0.5094], ["N", 0.8333, 0.1667, 0.5094], ["Ga", 0.0, 0.5, 0.4692], ["Ga", 0.1667, 0.8333, 0.4692], ["Ga", 0.0, 0.0, 0.4692], ["Ga", 0.1667, 0.3333, 0.4692], ["Ga", 0.3333, 0.6667, 0.4692], ["Ga", 0.3333, 0.1667, 0.4692], ["Ga", 0.5, 0.5, 0.4692], ["Ga", 0.6667, 0.8333, 0.4692], ["Ga", 0.5, 0.0, 0.4692], ["Ga", 0.6667, 0.3333, 0.4692], ["Ga", 0.8333, 0.6667, 0.4692], ["Ga", 0.8333, 0.1667, 0.4692], ["N", 0.1667, 0.6667, 0.4561], ["N", 0.3333, 1.0, 0.4561], ["N", 0.1667, 0.1667, 0.4561], ["N", 0.3333, 0.5, 0.4561], ["N", 0.5, 0.8333, 0.4561], ["N", 0.5, 0.3333, 0.4561], ["N", 0.6667, 0.6667, 0.4561], ["N", 0.8333, 1.0, 0.4561], ["N", 0.6667, 0.1667, 0.4561], ["N", 0.8333, 0.5, 0.4561], ["N", 0.0, 0.8333, 0.4561], ["N", 1.0, 0.3333, 0.4561], ["Ga", 0.1667, 0.6667, 0.4159], ["Ga", 0.3333, 1.0, 0.4159], ["Ga", 0.1667, 0.1667, 0.4159], ["Ga", 0.3333, 0.5, 0.4159], ["Ga", 0.5, 0.8333, 0.4159], ["Ga", 0.5, 0.3333, 0.4159], ["Ga", 0.6667, 0.6667, 0.4159], ["Ga", 0.8333, 1.0, 0.4159], ["Ga", 0.6667, 0.1667, 0.4159], ["Ga", 0.8333, 0.5, 0.4159], ["Ga", 0.0, 0.8333, 0.4159], ["Ga", 1.0, 0.3333, 0.4159], ["N", 0.0, 0.5, 0.4028], ["N", 0.1667, 0.8333, 0.4028], ["N", 0.0, 0.0, 0.4028], ["N", 0.1667, 0.3333, 0.4028], ["N", 0.3333, 0.6667, 0.4028], ["N", 0.3333, 0.1667, 0.4028], ["N", 0.5, 0.5, 0.4028], ["N", 0.6667, 0.8333, 0.4028], ["N", 0.5, 0.0, 0.4028], ["N", 0.6667, 0.3333, 0.4028], ["N", 0.8333, 0.6667, 0.4028], ["N", 0.8333, 0.1667, 0.4028], ["Ga", 0.0, 0.5, 0.3626], ["Ga", 0.1667, 0.8333, 0.3626], ["Ga", 0.0, 0.0, 0.3626], ["Ga", 0.1667, 0.3333, 0.3626], ["Ga", 0.3333, 0.6667, 0.3626], ["Ga", 0.3333, 0.1667, 0.3626], ["Ga", 0.5, 0.5, 0.3626], ["Ga", 0.6667, 0.8333, 0.3626], ["Ga", 0.5, 0.0, 0.3626], ["Ga", 0.6667, 0.3333, 0.3626], ["Ga", 0.8333, 0.6667, 0.3626], ["Ga", 0.8333, 0.1667, 0.3626], ["N", 0.1667, 0.6667, 0.3495], ["N", 0.3333, 1.0, 0.3495], ["N", 0.1667, 0.1667, 0.3495], ["N", 0.3333, 0.5, 0.3495], ["N", 0.5, 0.8333, 0.3495], ["N", 0.5, 0.3333, 0.3495], ["N", 0.6667, 0.6667, 0.3495], ["N", 0.8333, 1.0, 0.3495], ["N", 0.6667, 0.1667, 0.3495], ["N", 0.8333, 0.5, 0.3495], ["N", 0.0, 0.8333, 0.3495], ["N", 1.0, 0.3333, 0.3495], ["H", 0.3333, 1.0, 0.3285], ["H", 0.1667, 0.1667, 0.3285], ["H", 0.3333, 0.5, 0.3285], ["H", 0.5, 0.8333, 0.3285], ["H", 0.6667, 0.6667, 0.3285], ["H", 0.6667, 0.1667, 0.3285], ["H", 0.8333, 0.5, 0.3285], ["H", 0.0, 0.8333, 0.3285], ["H", 1.0, 0.3333, 0.3285], ["Ga", 0.0026, 0.509, 0.0019], ["Ga", 0.1668, 0.8375, 0.0012], ["Ga", 0.999, 0.9999, 0.9993], ["Ga", 0.1721, 0.3312, 0.9998], ["Ga", 0.33, 0.6621, 0.9996], ["Ga", 0.3362, 0.1644, 0.9996], ["Ga", 0.5035, 0.5003, 0.0006], ["Ga", 0.6641, 0.8326, 0.0007], ["Ga", 0.4988, 0.9975, 0.0008], ["Ga", 0.6661, 0.3349, 0.0008], ["Ga", 0.8335, 0.669, 0.9996], ["Ga", 0.8367, 0.1725, 0.0015], ["N", 0.1696, 0.6722, 0.0138], ["N", 0.3354, 0.0004, 0.0137], ["N", 0.1676, 0.1623, 0.0132], ["N", 0.3347, 0.4982, 0.0133], ["N", 0.4965, 0.8296, 0.0131], ["N", 0.4998, 0.3308, 0.0139], ["N", 0.6685, 0.6688, 0.0134], ["N", 0.8322, 0.0024, 0.0131], ["N", 0.6663, 0.1657, 0.0131], ["N", 0.8319, 0.5029, 0.014], ["N", 0.9985, 0.835, 0.0136], ["N", 0.0071, 0.34, 0.013], ["Ga", 0.1677, 0.6678, 0.0535], ["Ga", 0.3336, 0.0005, 0.0535], ["Ga", 0.1669, 0.1656, 0.053], ["Ga", 0.3335, 0.4997, 0.0531], ["Ga", 0.4993, 0.8324, 0.0532], ["Ga", 0.4997, 0.3327, 0.0534], ["Ga", 0.6672, 0.6668, 0.0532], ["Ga", 0.8335, 0.0001, 0.0532], ["Ga", 0.6664, 0.1665, 0.0533], ["Ga", 0.8328, 0.5008, 0.0535], ["Ga", 0.9995, 0.8336, 0.0533], ["Ga", 0.0018, 0.3346, 0.0533], ["N", 0.0, 0.5, 0.0664], ["N", 0.1667, 0.8333, 0.0664], ["N", 0.0, 0.0, 0.0664], ["N", 0.1667, 0.3333, 0.0664], ["N", 0.3333, 0.6667, 0.0664], ["N", 0.3333, 0.1667, 0.0664], ["N", 0.5, 0.5, 0.0664], ["N", 0.6667, 0.8333, 0.0664], ["N", 0.5, 0.0, 0.0664], ["N", 0.6667, 0.3333, 0.0664], ["N", 0.8333, 0.6667, 0.0664], ["N", 0.8333, 0.1667, 0.0664], ["Ga", 0.0, 0.5, 0.1066], ["Ga", 0.1667, 0.8333, 0.1066], ["Ga", 0.0, 0.0, 0.1066], ["Ga", 0.1667, 0.3333, 0.1066], ["Ga", 0.3333, 0.6667, 0.1066], ["Ga", 0.3333, 0.1667, 0.1066], ["Ga", 0.5, 0.5, 0.1066], ["Ga", 0.6667, 0.8333, 0.1066], ["Ga", 0.5, 0.0, 0.1066], ["Ga", 0.6667, 0.3333, 0.1066], ["Ga", 0.8333, 0.6667, 0.1066], ["Ga", 0.8333, 0.1667, 0.1066], ["N", 0.1667, 0.6667, 0.1197], ["N", 0.3333, 1.0, 0.1197], ["N", 0.1667, 0.1667, 0.1197], ["N", 0.3333, 0.5, 0.1197], ["N", 0.5, 0.8333, 0.1197], ["N", 0.5, 0.3333, 0.1197], ["N", 0.6667, 0.6667, 0.1197], ["N", 0.8333, 1.0, 0.1197], ["N", 0.6667, 0.1667, 0.1197], ["N", 0.8333, 0.5, 0.1197], ["N", 0.0, 0.8333, 0.1197], ["N", 1.0, 0.3333, 0.1197], ["Ga", 0.1667, 0.6667, 0.1599], ["Ga", 0.3333, 1.0, 0.1599], ["Ga", 0.1667, 0.1667, 0.1599], ["Ga", 0.3333, 0.5, 0.1599], ["Ga", 0.5, 0.8333, 0.1599], ["Ga", 0.5, 0.3333, 0.1599], ["Ga", 0.6667, 0.6667, 0.1599], ["Ga", 0.8333, 1.0, 0.1599], ["Ga", 0.6667, 0.1667, 0.1599], ["Ga", 0.8333, 0.5, 0.1599], ["Ga", 0.0, 0.8333, 0.1599], ["Ga", 1.0, 0.3333, 0.1599], ["N", 0.0, 0.5, 0.173], ["N", 0.1667, 0.8333, 0.173], ["N", 0.0, 0.0, 0.173], ["N", 0.1667, 0.3333, 0.173], ["N", 0.3333, 0.6667, 0.173], ["N", 0.3333, 0.1667, 0.173], ["N", 0.5, 0.5, 0.173], ["N", 0.6667, 0.8333, 0.173], ["N", 0.5, 0.0, 0.173], ["N", 0.6667, 0.3333, 0.173], ["N", 0.8333, 0.6667, 0.173], ["N", 0.8333, 0.1667, 0.173], ["Ga", 0.0, 0.5, 0.2132], ["Ga", 0.1667, 0.8333, 0.2132], ["Ga", 0.0, 0.0, 0.2132], ["Ga", 0.1667, 0.3333, 0.2132], ["Ga", 0.3333, 0.6667, 0.2132], ["Ga", 0.3333, 0.1667, 0.2132], ["Ga", 0.5, 0.5, 0.2132], ["Ga", 0.6667, 0.8333, 0.2132], ["Ga", 0.5, 0.0, 0.2132], ["Ga", 0.6667, 0.3333, 0.2132], ["Ga", 0.8333, 0.6667, 0.2132], ["Ga", 0.8333, 0.1667, 0.2132], ["N", 0.1667, 0.6667, 0.2263], ["N", 0.3333, 1.0, 0.2263], ["N", 0.1667, 0.1667, 0.2263], ["N", 0.3333, 0.5, 0.2263], ["N", 0.5, 0.8333, 0.2263], ["N", 0.5, 0.3333, 0.2263], ["N", 0.6667, 0.6667, 0.2263], ["N", 0.8333, 1.0, 0.2263], ["N", 0.6667, 0.1667, 0.2263], ["N", 0.8333, 0.5, 0.2263], ["N", 0.0, 0.8333, 0.2263], ["N", 1.0, 0.3333, 0.2263], ["H", 0.3333, 1.0, 0.2473], ["H", 0.1667, 0.1667, 0.2473], ["H", 0.3333, 0.5, 0.2473], ["H", 0.5, 0.8333, 0.2473], ["H", 0.6667, 0.6667, 0.2473], ["H", 0.6667, 0.1667, 0.2473], ["H", 0.8333, 0.5, 0.2473], ["H", 0.0, 0.8333, 0.2473], ["H", 1.0, 0.3333, 0.2473], ["Ta", 0.8072, 0.3977, 0.8811], ["O", 0.1732, 0.3723, 0.6115], ["O", 0.7106, 0.7575, 0.8504], ["O", 0.7607, 0.2684, 0.9108], ["Sn", 0.0423, 0.9977, 0.7747], ["Sn", 0.3791, 0.3413, 0.9426], ["Sn", 0.0177, 0.713, 0.9379], ["O", 0.0054, 0.1806, 0.6583], ["O", 0.2936, 0.2861, 0.8142], ["Sn", 0.9616, 0.6535, 0.7348], ["O", 0.7665, 0.5079, 0.7551], ["O", 0.2203, 0.0304, 0.9121], ["O", 0.4803, 0.9764, 0.6126], ["O", 0.3193, 0.3403, 0.6572], ["O", 0.3938, 0.0376, 0.8263], ["O", 0.3457, 0.1637, 0.6126], ["O", 0.4602, 0.876, 0.7018], ["Sn", 0.3472, 0.4689, 0.7995], ["Sn", 0.281, 0.8698, 0.6916], ["Sn", 0.9987, 0.1831, 0.94], ["O", 0.8542, 0.7056, 0.9618], ["O", 0.8229, 0.0202, 0.7009], ["O", 0.7019, 0.1063, 0.8015], ["O", 0.2036, 0.7453, 0.9244], ["O", 0.8452, 0.287, 0.7584], ["O", 0.6556, 0.0053, 0.742], ["O", 0.3095, 0.5684, 0.8282], ["O", 0.1601, 0.8709, 0.9641], ["O", 0.3581, 0.6693, 0.6116], ["Sn", 0.5855, 0.9243, 0.9347], ["O", 0.3654, 0.1654, 0.9615], ["O", 0.7894, 0.0103, 0.9249], ["O", 0.8913, 0.737, 0.7093], ["O", 0.7166, 0.2604, 0.8542], ["O", 0.5164, 0.879, 0.8501], ["O", 0.942, 0.8045, 0.9119], ["O", 0.1499, 0.9766, 0.8061], ["O", 0.4744, 0.4661, 0.6135], ["O", 0.5745, 0.8277, 0.7947], ["O", 0.4775, 0.6679, 0.6588], ["Sn", 0.0005, 0.3276, 0.6335], ["O", 0.376, 0.8997, 0.7792], ["O", 0.1348, 0.6859, 0.7077], ["O", 0.0651, 0.5806, 0.7612], ["O", 0.6538, 0.4554, 0.6607], ["Sn", 0.0292, 0.5096, 0.6847], ["O", 0.2575, 0.4898, 0.767], ["O", 0.479, 0.9752, 0.9626], ["O", 0.889, 0.5276, 0.9174], ["O", 0.2898, 0.6204, 0.9634], ["Ta", 0.6485, 0.0115, 0.7024], ["O", 0.5235, 0.4883, 0.9643], ["O", 0.4416, 0.1444, 0.6616], ["O", 0.1668, 0.9285, 0.6643], ["Sn", 0.3258, 0.9814, 0.9366], ["O", 0.9878, 0.5439, 0.9649], ["O", 0.5222, 0.2666, 0.7392], ["O", 0.8797, 0.4733, 0.7131], ["O", 0.2064, 0.3222, 0.8698], ["Sn", 0.8257, 0.2873, 0.82], ["O", 0.3234, 0.4642, 0.9226], ["O", 0.152, 0.7402, 0.8216], ["O", 0.6522, 0.3347, 0.6133], ["O", 0.6666, 0.9808, 0.66], ["Ta", 0.8001, 0.7171, 0.8781], ["Sn", 0.3288, 0.997, 0.6342], ["Sn", 0.7136, 0.3178, 0.7323], ["Sn", 0.8057, 0.0631, 0.7681], ["O", 0.4783, 0.9902, 0.9095], ["O", 0.8165, 0.6896, 0.8001], ["O", 0.2489, 0.1347, 0.7642], ["Sn", 0.3535, 0.157, 0.801], ["O", 0.1182, 0.1002, 0.7055], ["O", 0.8683, 0.9688, 0.7983], ["Ta", 0.1576, 0.8903, 0.8438], ["O", 0.6776, 0.1904, 0.7011], ["O", 0.1597, 0.8528, 0.6121], ["O", 0.0163, 0.1939, 0.7675], ["O", 0.0581, 0.1351, 0.9068], ["O", 0.6735, 0.858, 0.6141], ["O", 0.2844, 0.9836, 0.722], ["O", 0.0745, 0.3812, 0.7117], ["O", 0.0565, 0.8164, 0.7616], ["Sn", 0.1561, 0.4526, 0.8537], ["Sn", 0.8143, 0.8399, 0.9385], ["O", 0.248, 0.6018, 0.8841], ["O", 0.9821, 0.4572, 0.8687], ["Sn", 0.1799, 0.7623, 0.7822], ["Sn", 0.8399, 0.9969, 0.6397], ["Sn", 0.7039, 0.7762, 0.8102], ["O", 0.868, 0.2201, 0.9637], ["O", 0.8784, 0.3589, 0.6604], ["Sn", 0.3912, 0.8141, 0.8815], ["O", 0.4461, 0.7463, 0.916], ["O", 0.6922, 0.7321, 0.9064], ["Sn", 0.9984, 0.8115, 0.6399], ["O", 0.7028, 0.3389, 0.9639], ["O", 0.9783, 0.6317, 0.6584], ["Ta", 0.2444, 0.5719, 0.9265], ["O", 0.2101, 0.0775, 0.8563], ["O", 0.8923, 0.9395, 0.7467], ["O", 0.3245, 0.3459, 0.7142], ["O", 0.827, 0.4607, 0.811], ["Sn", 0.0638, 0.3874, 0.7534], ["O", 0.8823, 0.8711, 0.6636], ["O", 0.6499, 0.8237, 0.9627], ["O", 0.1609, 0.4642, 0.6616], ["Sn", 0.4849, 0.3191, 0.6408], ["Sn", 0.4996, 0.9402, 0.8126], ["Ta", 0.8561, 0.3753, 0.9428], ["O", 0.4044, 0.2917, 0.9049], ["Sn", 0.3442, 0.5106, 0.6364], ["Sn", 0.9312, 0.9274, 0.7052], ["O", 0.1824, 0.2875, 0.9629], ["Sn", 0.8106, 0.4776, 0.6377], ["O", 0.3345, 0.8356, 0.6543], ["O", 0.5532, 0.3087, 0.7953], ["O", 0.9608, 0.4627, 0.6117], ["Ta", 0.2257, 0.1789, 0.888], ["O", 0.9756, 0.9638, 0.6149], ["O", 0.0505, 0.3978, 0.9291], ["O", 0.5574, 0.5606, 0.7984], ["Sn", 0.3276, 0.177, 0.7249], ["O", 0.9662, 0.005, 0.9617], ["O", 0.246, 0.8577, 0.872], ["O", 0.9751, 0.8032, 0.8577], ["O", 0.7405, 0.5263, 0.8737], ["Sn", 0.5025, 0.8311, 0.6375], ["O", 0.8582, 0.1552, 0.613], ["O", 0.0202, 0.3374, 0.8228], ["Sn", 0.1675, 0.2876, 0.6872], ["O", 0.8511, 0.6575, 0.6146], ["Ta", 0.7018, 0.4951, 0.7914]]}, "structure_after_r2scan": {"lattice_angstrom": [[9.567, 5.524, 0.0], [-9.567, 5.524, 0.0], [0.0, 0.0, 48.729]], "sites_fractional": [["Ga", 0.9959, 0.4951, 0.5749], ["Ga", 0.1651, 0.8321, 0.5749], ["Ga", 0.998, 0.9942, 0.5772], ["Ga", 0.1684, 0.3348, 0.5745], ["Ga", 0.3349, 0.6651, 0.5746], ["Ga", 0.3343, 0.1657, 0.5753], ["Ga", 0.4988, 0.4948, 0.5761], ["Ga", 0.6673, 0.8331, 0.5766], ["Ga", 0.4991, 0.9963, 0.5755], ["Ga", 0.6646, 0.3304, 0.5758], ["Ga", 0.8343, 0.6641, 0.5767], ["Ga", 0.8343, 0.162, 0.5754], ["N", 0.1652, 0.6638, 0.5632], ["N", 0.3332, 0.9981, 0.5622], ["N", 0.1644, 0.1635, 0.5637], ["N", 0.3356, 0.499, 0.5617], ["N", 0.5019, 0.8323, 0.5621], ["N", 0.4996, 0.3309, 0.5619], ["N", 0.6667, 0.6647, 0.5642], ["N", 0.8343, 0.9965, 0.5625], ["N", 0.6675, 0.164, 0.5634], ["N", 0.8307, 0.4978, 0.5623], ["N", 0.9979, 0.8302, 0.5624], ["N", 0.999, 0.33, 0.5619], ["Ga", 0.1664, 0.6664, 0.5227], ["Ga", 0.3336, 0.9999, 0.5225], ["Ga", 0.1659, 0.1657, 0.5231], ["Ga", 0.3341, 0.5, 0.5222], ["Ga", 0.5008, 0.8336, 0.5225], ["Ga", 0.5001, 0.3333, 0.5224], ["Ga", 0.6668, 0.6666, 0.5234], ["Ga", 0.8336, 0.9993, 0.5228], ["Ga", 0.6669, 0.1665, 0.5229], ["Ga", 0.8327, 0.5, 0.5226], ["Ga", 0.9992, 0.833, 0.5227], ["Ga", 0.9997, 0.3328, 0.5223], ["N", 0.0, 0.5, 0.5094], ["N", 0.1667, 0.8333, 0.5094], ["N", 0.0, 0.0, 0.5094], ["N", 0.1667, 0.3333, 0.5094], ["N", 0.3333, 0.6667, 0.5094], ["N", 0.3333, 0.1667, 0.5094], ["N", 0.5, 0.5, 0.5094], ["N", 0.6667, 0.8333, 0.5094], ["N", 0.5, 0.0, 0.5094], ["N", 0.6667, 0.3333, 0.5094], ["N", 0.8333, 0.6667, 0.5094], ["N", 0.8333, 0.1667, 0.5094], ["Ga", 0.0, 0.5, 0.4692], ["Ga", 0.1667, 0.8333, 0.4692], ["Ga", 0.0, 0.0, 0.4692], ["Ga", 0.1667, 0.3333, 0.4692], ["Ga", 0.3333, 0.6667, 0.4692], ["Ga", 0.3333, 0.1667, 0.4692], ["Ga", 0.5, 0.5, 0.4692], ["Ga", 0.6667, 0.8333, 0.4692], ["Ga", 0.5, 0.0, 0.4692], ["Ga", 0.6667, 0.3333, 0.4692], ["Ga", 0.8333, 0.6667, 0.4692], ["Ga", 0.8333, 0.1667, 0.4692], ["N", 0.1667, 0.6667, 0.4561], ["N", 0.3333, 1.0, 0.4561], ["N", 0.1667, 0.1667, 0.4561], ["N", 0.3333, 0.5, 0.4561], ["N", 0.5, 0.8333, 0.4561], ["N", 0.5, 0.3333, 0.4561], ["N", 0.6667, 0.6667, 0.4561], ["N", 0.8333, 1.0, 0.4561], ["N", 0.6667, 0.1667, 0.4561], ["N", 0.8333, 0.5, 0.4561], ["N", 0.0, 0.8333, 0.4561], ["N", 1.0, 0.3333, 0.4561], ["Ga", 0.1667, 0.6667, 0.4159], ["Ga", 0.3333, 1.0, 0.4159], ["Ga", 0.1667, 0.1667, 0.4159], ["Ga", 0.3333, 0.5, 0.4159], ["Ga", 0.5, 0.8333, 0.4159], ["Ga", 0.5, 0.3333, 0.4159], ["Ga", 0.6667, 0.6667, 0.4159], ["Ga", 0.8333, 1.0, 0.4159], ["Ga", 0.6667, 0.1667, 0.4159], ["Ga", 0.8333, 0.5, 0.4159], ["Ga", 0.0, 0.8333, 0.4159], ["Ga", 1.0, 0.3333, 0.4159], ["N", 0.0, 0.5, 0.4028], ["N", 0.1667, 0.8333, 0.4028], ["N", 0.0, 0.0, 0.4028], ["N", 0.1667, 0.3333, 0.4028], ["N", 0.3333, 0.6667, 0.4028], ["N", 0.3333, 0.1667, 0.4028], ["N", 0.5, 0.5, 0.4028], ["N", 0.6667, 0.8333, 0.4028], ["N", 0.5, 0.0, 0.4028], ["N", 0.6667, 0.3333, 0.4028], ["N", 0.8333, 0.6667, 0.4028], ["N", 0.8333, 0.1667, 0.4028], ["Ga", 0.0, 0.5, 0.3626], ["Ga", 0.1667, 0.8333, 0.3626], ["Ga", 0.0, 0.0, 0.3626], ["Ga", 0.1667, 0.3333, 0.3626], ["Ga", 0.3333, 0.6667, 0.3626], ["Ga", 0.3333, 0.1667, 0.3626], ["Ga", 0.5, 0.5, 0.3626], ["Ga", 0.6667, 0.8333, 0.3626], ["Ga", 0.5, 0.0, 0.3626], ["Ga", 0.6667, 0.3333, 0.3626], ["Ga", 0.8333, 0.6667, 0.3626], ["Ga", 0.8333, 0.1667, 0.3626], ["N", 0.1667, 0.6667, 0.3495], ["N", 0.3333, 1.0, 0.3495], ["N", 0.1667, 0.1667, 0.3495], ["N", 0.3333, 0.5, 0.3495], ["N", 0.5, 0.8333, 0.3495], ["N", 0.5, 0.3333, 0.3495], ["N", 0.6667, 0.6667, 0.3495], ["N", 0.8333, 1.0, 0.3495], ["N", 0.6667, 0.1667, 0.3495], ["N", 0.8333, 0.5, 0.3495], ["N", 0.0, 0.8333, 0.3495], ["N", 1.0, 0.3333, 0.3495], ["H", 0.3333, 1.0, 0.3285], ["H", 0.1667, 0.1667, 0.3285], ["H", 0.3333, 0.5, 0.3285], ["H", 0.5, 0.8333, 0.3285], ["H", 0.6667, 0.6667, 0.3285], ["H", 0.6667, 0.1667, 0.3285], ["H", 0.8333, 0.5, 0.3285], ["H", 0.0, 0.8333, 0.3285], ["H", 1.0, 0.3333, 0.3285], ["Ga", 0.0029, 0.5116, 0.0013], ["Ga", 0.1676, 0.8407, 0.0009], ["Ga", 0.9997, 0.0029, 0.9993], ["Ga", 0.1718, 0.3331, 0.9998], ["Ga", 0.3295, 0.6639, 0.9987], ["Ga", 0.3371, 0.1672, 0.9998], ["Ga", 0.5044, 0.5033, 0.0008], ["Ga", 0.6637, 0.8352, 0.0006], ["Ga", 0.4993, 0.9993, 0.0004], ["Ga", 0.6675, 0.3369, 0.0006], ["Ga", 0.8339, 0.6714, 0.9999], ["Ga", 0.8372, 0.1748, 0.0009], ["N", 0.17, 0.6746, 0.0134], ["N", 0.3365, 0.003, 0.0135], ["N", 0.1684, 0.1648, 0.0131], ["N", 0.3347, 0.5008, 0.013], ["N", 0.4958, 0.8309, 0.0128], ["N", 0.5012, 0.3336, 0.0137], ["N", 0.669, 0.6719, 0.0134], ["N", 0.8327, 0.0048, 0.0129], ["N", 0.667, 0.1674, 0.0128], ["N", 0.8328, 0.505, 0.0139], ["N", 0.9998, 0.838, 0.0135], ["N", 0.0071, 0.3422, 0.0126], ["Ga", 0.1677, 0.6681, 0.0533], ["Ga", 0.3338, 0.0007, 0.0534], ["Ga", 0.1669, 0.1659, 0.0531], ["Ga", 0.3334, 0.5002, 0.053], ["Ga", 0.499, 0.8326, 0.0531], ["Ga", 0.4999, 0.333, 0.0534], ["Ga", 0.6673, 0.6673, 0.0533], ["Ga", 0.8335, 0.0005, 0.0531], ["Ga", 0.6665, 0.1666, 0.0532], ["Ga", 0.833, 0.501, 0.0535], ["Ga", 0.9997, 0.834, 0.0533], ["Ga", 0.0017, 0.3349, 0.0531], ["N", 0.0, 0.5, 0.0664], ["N", 0.1667, 0.8333, 0.0664], ["N", 0.0, 0.0, 0.0664], ["N", 0.1667, 0.3333, 0.0664], ["N", 0.3333, 0.6667, 0.0664], ["N", 0.3333, 0.1667, 0.0664], ["N", 0.5, 0.5, 0.0664], ["N", 0.6667, 0.8333, 0.0664], ["N", 0.5, 0.0, 0.0664], ["N", 0.6667, 0.3333, 0.0664], ["N", 0.8333, 0.6667, 0.0664], ["N", 0.8333, 0.1667, 0.0664], ["Ga", 0.0, 0.5, 0.1066], ["Ga", 0.1667, 0.8333, 0.1066], ["Ga", 0.0, 0.0, 0.1066], ["Ga", 0.1667, 0.3333, 0.1066], ["Ga", 0.3333, 0.6667, 0.1066], ["Ga", 0.3333, 0.1667, 0.1066], ["Ga", 0.5, 0.5, 0.1066], ["Ga", 0.6667, 0.8333, 0.1066], ["Ga", 0.5, 0.0, 0.1066], ["Ga", 0.6667, 0.3333, 0.1066], ["Ga", 0.8333, 0.6667, 0.1066], ["Ga", 0.8333, 0.1667, 0.1066], ["N", 0.1667, 0.6667, 0.1197], ["N", 0.3333, 1.0, 0.1197], ["N", 0.1667, 0.1667, 0.1197], ["N", 0.3333, 0.5, 0.1197], ["N", 0.5, 0.8333, 0.1197], ["N", 0.5, 0.3333, 0.1197], ["N", 0.6667, 0.6667, 0.1197], ["N", 0.8333, 1.0, 0.1197], ["N", 0.6667, 0.1667, 0.1197], ["N", 0.8333, 0.5, 0.1197], ["N", 0.0, 0.8333, 0.1197], ["N", 1.0, 0.3333, 0.1197], ["Ga", 0.1667, 0.6667, 0.1599], ["Ga", 0.3333, 1.0, 0.1599], ["Ga", 0.1667, 0.1667, 0.1599], ["Ga", 0.3333, 0.5, 0.1599], ["Ga", 0.5, 0.8333, 0.1599], ["Ga", 0.5, 0.3333, 0.1599], ["Ga", 0.6667, 0.6667, 0.1599], ["Ga", 0.8333, 1.0, 0.1599], ["Ga", 0.6667, 0.1667, 0.1599], ["Ga", 0.8333, 0.5, 0.1599], ["Ga", 0.0, 0.8333, 0.1599], ["Ga", 1.0, 0.3333, 0.1599], ["N", 0.0, 0.5, 0.173], ["N", 0.1667, 0.8333, 0.173], ["N", 0.0, 0.0, 0.173], ["N", 0.1667, 0.3333, 0.173], ["N", 0.3333, 0.6667, 0.173], ["N", 0.3333, 0.1667, 0.173], ["N", 0.5, 0.5, 0.173], ["N", 0.6667, 0.8333, 0.173], ["N", 0.5, 0.0, 0.173], ["N", 0.6667, 0.3333, 0.173], ["N", 0.8333, 0.6667, 0.173], ["N", 0.8333, 0.1667, 0.173], ["Ga", 0.0, 0.5, 0.2132], ["Ga", 0.1667, 0.8333, 0.2132], ["Ga", 0.0, 0.0, 0.2132], ["Ga", 0.1667, 0.3333, 0.2132], ["Ga", 0.3333, 0.6667, 0.2132], ["Ga", 0.3333, 0.1667, 0.2132], ["Ga", 0.5, 0.5, 0.2132], ["Ga", 0.6667, 0.8333, 0.2132], ["Ga", 0.5, 0.0, 0.2132], ["Ga", 0.6667, 0.3333, 0.2132], ["Ga", 0.8333, 0.6667, 0.2132], ["Ga", 0.8333, 0.1667, 0.2132], ["N", 0.1667, 0.6667, 0.2263], ["N", 0.3333, 1.0, 0.2263], ["N", 0.1667, 0.1667, 0.2263], ["N", 0.3333, 0.5, 0.2263], ["N", 0.5, 0.8333, 0.2263], ["N", 0.5, 0.3333, 0.2263], ["N", 0.6667, 0.6667, 0.2263], ["N", 0.8333, 1.0, 0.2263], ["N", 0.6667, 0.1667, 0.2263], ["N", 0.8333, 0.5, 0.2263], ["N", 0.0, 0.8333, 0.2263], ["N", 1.0, 0.3333, 0.2263], ["H", 0.3333, 1.0, 0.2473], ["H", 0.1667, 0.1667, 0.2473], ["H", 0.3333, 0.5, 0.2473], ["H", 0.5, 0.8333, 0.2473], ["H", 0.6667, 0.6667, 0.2473], ["H", 0.6667, 0.1667, 0.2473], ["H", 0.8333, 0.5, 0.2473], ["H", 0.0, 0.8333, 0.2473], ["H", 1.0, 0.3333, 0.2473], ["Ta", 0.8128, 0.4185, 0.8799], ["O", 0.1741, 0.3713, 0.6117], ["O", 0.7016, 0.7709, 0.851], ["O", 0.7644, 0.2829, 0.9094], ["Sn", 0.0473, 0.9832, 0.7744], ["Sn", 0.3781, 0.3475, 0.9433], ["Sn", 0.0176, 0.7182, 0.9378], ["O", 0.0074, 0.178, 0.6587], ["O", 0.2946, 0.3584, 0.8131], ["Sn", 0.9666, 0.6508, 0.7364], ["O", 0.7654, 0.5095, 0.7549], ["O", 0.2345, 0.0543, 0.9106], ["O", 0.4788, 0.9744, 0.6131], ["O", 0.3236, 0.3413, 0.6575], ["O", 0.3492, 0.0193, 0.8188], ["O", 0.3484, 0.1629, 0.6129], ["O", 0.4556, 0.8713, 0.7026], ["Sn", 0.3677, 0.5434, 0.7952], ["Sn", 0.2784, 0.8693, 0.693], ["Sn", 0.0005, 0.1882, 0.9388], ["O", 0.8536, 0.7099, 0.9623], ["O", 0.8237, 0.0154, 0.7029], ["O", 0.6717, 0.0773, 0.8017], ["O", 0.2053, 0.7563, 0.9228], ["O", 0.8398, 0.2628, 0.755], ["O", 0.643, 0.9699, 0.7431], ["O", 0.2278, 0.5802, 0.8182], ["O", 0.1617, 0.8766, 0.9636], ["O", 0.3592, 0.6686, 0.6118], ["Sn", 0.585, 0.929, 0.9334], ["O", 0.3664, 0.1712, 0.9614], ["O", 0.7911, 0.0173, 0.9241], ["O", 0.9165, 0.7458, 0.7095], ["O", 0.704, 0.2738, 0.8551], ["O", 0.4921, 0.8894, 0.8507], ["O", 0.9479, 0.8183, 0.9135], ["O", 0.1158, 0.0239, 0.8123], ["O", 0.4754, 0.4656, 0.6136], ["O", 0.5108, 0.7558, 0.805], ["O", 0.4772, 0.6666, 0.6591], ["Sn", 0.0026, 0.3258, 0.6341], ["O", 0.338, 0.821, 0.7818], ["O", 0.1387, 0.6815, 0.7093], ["O", 0.0402, 0.548, 0.7628], ["O", 0.6573, 0.4546, 0.661], ["Sn", 0.032, 0.5091, 0.6852], ["O", 0.2604, 0.5018, 0.7615], ["O", 0.4806, 0.9799, 0.9621], ["O", 0.8927, 0.5362, 0.9169], ["O", 0.2874, 0.6254, 0.9623], ["Ta", 0.645, 0.0001, 0.7032], ["O", 0.5235, 0.4964, 0.9642], ["O", 0.4437, 0.1453, 0.662], ["O", 0.165, 0.9271, 0.6651], ["Sn", 0.3262, 0.992, 0.9365], ["O", 0.9877, 0.5492, 0.9642], ["O", 0.5287, 0.2629, 0.7436], ["O", 0.8811, 0.4722, 0.7133], ["O", 0.2246, 0.3471, 0.8683], ["Sn", 0.7954, 0.2539, 0.8217], ["O", 0.3188, 0.4649, 0.922], ["O", 0.0893, 0.749, 0.8244], ["O", 0.6542, 0.3354, 0.6134], ["O", 0.6667, 0.975, 0.6612], ["Ta", 0.8069, 0.7458, 0.8775], ["Sn", 0.3294, 0.9967, 0.6351], ["Sn", 0.7164, 0.3174, 0.7322], ["Sn", 0.8129, 0.0573, 0.7641], ["O", 0.4753, 0.9976, 0.9094], ["O", 0.7932, 0.6506, 0.8098], ["O", 0.2499, 0.1356, 0.7676], ["Sn", 0.3239, 0.1955, 0.8093], ["O", 0.124, 0.1036, 0.7057], ["O", 0.8358, 0.9387, 0.7943], ["Ta", 0.1535, 0.9184, 0.8432], ["O", 0.6708, 0.1775, 0.703], ["O", 0.1612, 0.8542, 0.6125], ["O", 0.0188, 0.1893, 0.7691], ["O", 0.0727, 0.1592, 0.9052], ["O", 0.6727, 0.8593, 0.6144], ["O", 0.2815, 0.9852, 0.7233], ["O", 0.0743, 0.3737, 0.7111], ["O", 0.0493, 0.7926, 0.768], ["Sn", 0.1442, 0.4487, 0.8504], ["Sn", 0.8157, 0.8458, 0.9394], ["O", 0.2437, 0.6046, 0.8823], ["O", 0.9828, 0.4709, 0.8663], ["Sn", 0.1442, 0.696, 0.7907], ["Sn", 0.8404, 0.9958, 0.6398], ["Sn", 0.6915, 0.7585, 0.8103], ["O", 0.8691, 0.2243, 0.963], ["O", 0.8804, 0.3577, 0.6611], ["Sn", 0.3708, 0.8199, 0.8825], ["O", 0.4439, 0.7513, 0.9148], ["O", 0.6955, 0.7426, 0.907], ["Sn", 0.9996, 0.8097, 0.6399], ["O", 0.7025, 0.3414, 0.9637], ["O", 0.9821, 0.631, 0.6587], ["Ta", 0.2442, 0.5761, 0.9251], ["O", 0.269, 0.1338, 0.8533], ["O", 0.9097, 0.9408, 0.7453], ["O", 0.3327, 0.3462, 0.7152], ["O", 0.8136, 0.421, 0.8043], ["Sn", 0.0633, 0.3755, 0.7526], ["O", 0.8807, 0.8671, 0.6636], ["O", 0.6506, 0.8319, 0.9624], ["O", 0.1637, 0.4644, 0.6619], ["Sn", 0.4883, 0.319, 0.6409], ["Sn", 0.4689, 0.9258, 0.812], ["Ta", 0.8553, 0.3786, 0.9422], ["O", 0.4205, 0.3158, 0.9051], ["Sn", 0.3455, 0.5099, 0.6364], ["Sn", 0.9412, 0.9296, 0.7037], ["O", 0.1826, 0.2918, 0.9626], ["Sn", 0.8136, 0.476, 0.6379], ["O", 0.3347, 0.8364, 0.6554], ["O", 0.5303, 0.3154, 0.8032], ["O", 0.9605, 0.4584, 0.6119], ["Ta", 0.2463, 0.2072, 0.8872], ["O", 0.9736, 0.9604, 0.6149], ["O", 0.0495, 0.402, 0.9285], ["O", 0.5624, 0.5728, 0.7878], ["Sn", 0.3331, 0.1804, 0.7288], ["O", 0.9689, 0.0128, 0.9615], ["O", 0.2345, 0.8733, 0.8713], ["O", 0.9843, 0.8759, 0.8611], ["O", 0.7676, 0.5621, 0.8715], ["Sn", 0.501, 0.8298, 0.638], ["O", 0.8601, 0.1546, 0.6133], ["O", 0.9854, 0.2942, 0.8281], ["Sn", 0.1756, 0.2882, 0.6876], ["O", 0.8541, 0.6557, 0.6147], ["Ta", 0.6889, 0.4794, 0.7911]]}, "definitions": "The barrier for holes is the channel's valence edge less the insulator's, and that for electrons is the insulator's conduction edge less the channel's. By our own rule, the glass's valence edge passes over one filled level for every 20 anions, which in oxides usually puts it 0.2 to 0.7 eV under the highest, and with nitrogen can put it further. Its conduction edge passes over up to as many empty levels that are spread over fewer than ten atoms.", "run_times": ["r²SCAN and HSE06 on the channel's crystal (4 atoms): 11 s on 16 vCPUs (Intel Xeon).", "melt, quench and vibrations of the glass with PET-MAD, 6 runs (93 atoms): 1,549 to 2,548 s each on 4 vCPUs (AMD EPYC).", "r²SCAN relaxation of the glass in the DFT code, 6 runs (93 atoms): 180 to 453 s each on 16 vCPUs (AMD EPYC, Intel Xeon).", "levels of the glass in the DFT code, once with HSE06 and twice with dielectric-dependent PBE0, 6 runs (93 atoms): 226 to 415 s each on 16 vCPUs (AMD EPYC, Intel Xeon).", "melt and quench of the insulator on the channel with PET-MAD, 10 runs (301 atoms): 1,029 to 1,994 s each on 16 vCPUs (AMD EPYC, Intel Xeon).", "r²SCAN relaxation of the stack in the DFT code, 10 runs (391 atoms): 469 to 1,526 s each on 16 vCPUs (AMD EPYC, Intel Xeon)."]}